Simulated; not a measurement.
{"material": "amorphous La₀.₇Ta₀.₃O₁.₈ on InP", "family": "amorphous insulators on silicon, germanium and other cubic channels", "design": {"channel": "InP", "host": "La", "guest": "Ta", "share": 0.3, "nitrogen": 0}, "what": "one cell of amorphous La₀.₇Ta₀.₃O₁.₈", "formula": "La24Ta10O61", "method": "Quenched from the melt with the learned potential PET-MAD, which also gave the vibrations, and relaxed with its cell in r²SCAN (our DFT code). The gap with vibrations is from one snapshot, so its difference from the gap at rest is noisy. A gap is at Γ. It passes over one filled level for every 20 anions, and up to as many empty ones that are spread over fewer than ten atoms. The optical permittivity is from r²SCAN in VASP.", "check_against_measurements": {"summary": "This method failed its check, against internal photoemission from one group on 12 channels and photoemission from seven groups on silicon. Between channels, a change in the insulator's conduction edge over the channel's valence edge was 0.68 eV off (root mean square), where 0.5 was allowed and predicting no change gives 0.70. A change of insulator was 0.69 eV off for electrons, against 0.64, and 0.87 for holes, against 0.92. Without silica, both were about twice as far off as predicting no change. Against internal photoemission, the conduction edges of insulators other than silica lay 0.5 eV too low on silicon, on average, and 0.5 eV too high on germanium. Barriers for holes were 0.7 eV too high on average, and Al₂O₃'s and HfO₂'s on silicon 0.9 to 2.3 eV too high. Nine of the alloy channels weren't compared, SiGe among them. The channel's gap, which the barrier for electrons subtracts, is unchecked, as are the density, the permittivity and the bonds.", "properties": {}}, "caveats": ["By our own rule, a cell is partly crystallised if its cations' strongest Bragg peak is over half a perfect crystal's. Glassy ones have 0.15 to 0.4 of it, and some lie between.", "The hybrid's gaps of these glasses can miss those of real films by about 2 eV either way. Silica's is 9.9 eV against a measured 8.9 (Afanas'ev and Stesmans, 2000)."], "quench_ps": 14.4, "partly_crystallised": false, "density_g_cm3": 6.582, "optical_permittivity_zz": 4.016, "gap_ev": {"r2scan": 4.131, "hse06": 5.173, "dielectric_dependent_pbe0": 5.911, "dielectric_dependent_pbe0_with_vibrations": 5.287}, "cations": {"La": {"anions_around": 7.083, "median_bond_angstrom": 2.493}, "Ta": {"anions_around": 5.4, "median_bond_angstrom": 1.962}}, "largest_force_left_ev_angstrom": 0.012, "structure_from_learned_potential": {"lattice_angstrom": [[11.51, 0.0, 0.0], [0.0, 11.51, 0.0], [0.0, 0.0, 11.51]], "sites_fractional": [["O", 0.6764, 0.7294, 0.7108], ["La", 0.639, 0.8132, 0.1176], ["O", 0.8978, 0.5795, 0.6488], ["O", 0.7146, 0.1174, 0.0866], ["Ta", 0.8675, 0.0257, 0.0529], ["O", 0.3975, 0.3196, 0.7723], ["O", 0.9724, 0.7217, 0.9353], ["O", 0.5898, 0.4759, 0.3559], ["La", 0.5415, 0.4423, 0.1437], ["O", 0.9497, 0.1811, 0.0861], ["La", 0.7254, 0.141, 0.627], ["La", 0.077, 0.3667, 0.0371], ["La", 0.2319, 0.8667, 0.7314], ["O", 0.8294, 0.3845, 0.4383], ["O", 0.2569, 0.6962, 0.8703], ["La", 0.4999, 0.6809, 0.3753], ["O", 0.7057, 0.9615, 0.7317], ["La", 0.0083, 0.7538, 0.1309], ["Ta", 0.0081, 0.676, 0.5625], ["O", 0.41, 0.1434, 0.555], ["O", 0.0183, 0.9563, 0.0474], ["O", 0.4211, 0.7653, 0.7164], ["O", 0.0501, 0.9093, 0.3444], ["O", 0.4146, 0.2804, 0.052], ["La", 0.6974, 0.5678, 0.6068], ["O", 0.1643, 0.6723, 0.2977], ["Ta", 0.1076, 0.6339, 0.8807], ["Ta", 0.3406, 0.2375, 0.1884], ["La", 0.0922, 0.0726, 0.2103], ["O", 0.8468, 0.9776, 0.2132], ["O", 0.4552, 0.184, 0.2923], ["O", 0.8102, 0.0258, 0.4726], ["O", 0.9784, 0.4319, 0.2366], ["La", 0.3438, 0.149, 0.8845], ["La", 0.8696, 0.8291, 0.786], ["O", 0.3687, 0.5643, 0.4727], ["La", 0.7437, 0.137, 0.2919], ["O", 0.4851, 0.9811, 0.0753], ["O", 0.3491, 0.8447, 0.3827], ["La", 0.6224, 0.026, 0.916], ["O", 0.21, 0.8777, 0.1902], ["O", 0.5902, 0.6309, 0.1802], ["O", 0.4791, 0.9934, 0.7689], ["O", 0.4029, 0.7625, 0.0763], ["Ta", 0.1892, 0.8155, 0.3614], ["La", 0.2166, 0.4804, 0.3685], ["O", 0.9435, 0.6515, 0.4163], ["O", 0.3731, 0.3944, 0.2603], ["O", 0.0765, 0.3527, 0.4639], ["O", 0.6271, 0.1687, 0.4519], ["O", 0.9106, 0.8176, 0.577], ["Ta", 0.3376, 0.9101, 0.0784], ["O", 0.3065, 0.3427, 0.5168], ["La", 0.8029, 0.8369, 0.3913], ["La", 0.9989, 0.0154, 0.536], ["O", 0.1477, 0.7981, 0.5241], ["O", 0.0266, 0.9582, 0.7371], ["O", 0.1776, 0.2757, 0.2138], ["O", 0.1092, 0.5766, 0.0391], ["O", 0.5963, 0.4496, 0.9273], ["O", 0.7252, 0.3697, 0.1654], ["O", 0.7853, 0.895, 0.9869], ["O", 0.8257, 0.7245, 0.2013], ["La", 0.4777, 0.0083, 0.4116], ["La", 0.4648, 0.6655, 0.8893], ["O", 0.0714, 0.7205, 0.7331], ["La", 0.779, 0.5436, 0.2876], ["La", 0.2941, 0.4884, 0.6616], ["La", 0.9918, 0.3887, 0.6699], ["O", 0.6414, 0.3571, 0.648], ["La", 0.7759, 0.2888, 0.9829], ["O", 0.9233, 0.1868, 0.6461], ["O", 0.558, 0.8785, 0.5437], ["O", 0.2917, 0.0821, 0.1429], ["Ta", 0.9594, 0.3311, 0.3619], ["O", 0.9476, 0.1719, 0.3359], ["O", 0.1763, 0.2191, 0.9484], ["Ta", 0.5616, 0.86, 0.7043], ["O", 0.5767, 0.8164, 0.8977], ["O", 0.122, 0.4888, 0.8115], ["O", 0.1251, 0.5523, 0.5622], ["O", 0.6124, 0.8861, 0.3036], ["O", 0.8409, 0.0972, 0.8954], ["O", 0.5005, 0.5238, 0.7243], ["La", 0.0323, 0.1377, 0.8265], ["O", 0.9423, 0.3375, 0.8801], ["O", 0.2768, 0.9428, 0.9327], ["La", 0.5013, 0.3297, 0.4499], ["O", 0.1636, 0.2918, 0.6841], ["O", 0.6899, 0.6704, 0.4398], ["Ta", 0.5498, 0.3715, 0.7877], ["O", 0.2355, 0.0805, 0.7132], ["O", 0.6204, 0.2257, 0.8424], ["Ta", 0.2559, 0.1892, 0.5814], ["O", 0.1772, 0.1092, 0.4657]]}, "structure_after_r2scan": {"lattice_angstrom": [[11.908, 0.513, 0.741], [0.513, 11.498, -0.083], [0.741, -0.083, 11.344]], "sites_fractional": [["O", 0.6158, 0.7518, 0.7666], ["La", 0.6599, 0.7911, 0.141], ["O", 0.8941, 0.568, 0.6277], ["O", 0.7161, 0.1307, 0.1133], ["Ta", 0.8607, 0.0154, 0.0685], ["O", 0.4068, 0.3214, 0.7691], ["O", 0.9543, 0.7188, 0.9436], ["O", 0.5763, 0.4549, 0.3502], ["La", 0.5111, 0.4879, 0.1384], ["O", 0.9326, 0.1562, 0.1093], ["La", 0.7057, 0.149, 0.6357], ["La", 0.0926, 0.3769, 0.0023], ["La", 0.2235, 0.8568, 0.6649], ["O", 0.8425, 0.3268, 0.357], ["O", 0.248, 0.6788, 0.8015], ["La", 0.4941, 0.6577, 0.4184], ["O", 0.7056, 0.9623, 0.7639], ["La", 0.9992, 0.7429, 0.1541], ["Ta", 0.0054, 0.6724, 0.558], ["O", 0.4075, 0.1268, 0.5306], ["O", 0.0063, 0.9313, 0.0361], ["O", 0.4147, 0.8423, 0.7112], ["O", 0.0952, 0.8749, 0.2759], ["O", 0.3816, 0.3097, 0.0257], ["La", 0.6933, 0.5848, 0.6554], ["O", 0.2718, 0.6697, 0.292], ["Ta", 0.0956, 0.6453, 0.8696], ["Ta", 0.3348, 0.2469, 0.1709], ["La", 0.1281, 0.0462, 0.1366], ["O", 0.8263, 0.9461, 0.2233], ["O", 0.4383, 0.1789, 0.271], ["O", 0.8098, 0.029, 0.4783], ["O", 0.9813, 0.4127, 0.1832], ["La", 0.3471, 0.1395, 0.8707], ["La", 0.88, 0.8611, 0.7993], ["O", 0.3602, 0.5301, 0.4913], ["La", 0.7728, 0.1463, 0.3164], ["O", 0.5289, 0.9604, 0.1359], ["O", 0.3415, 0.8355, 0.4582], ["La", 0.6217, 0.055, 0.9567], ["O", 0.3158, 0.9177, 0.2459], ["O", 0.5803, 0.635, 0.2246], ["O", 0.5208, 0.0796, 0.7441], ["O", 0.4531, 0.7477, 0.0603], ["Ta", 0.2251, 0.8153, 0.3509], ["La", 0.203, 0.4919, 0.3819], ["O", 0.0174, 0.6407, 0.3949], ["O", 0.358, 0.3953, 0.2524], ["O", 0.0494, 0.3643, 0.4362], ["O", 0.6324, 0.199, 0.4667], ["O", 0.8881, 0.8034, 0.5795], ["Ta", 0.3935, 0.9053, 0.0738], ["O", 0.2748, 0.3205, 0.5076], ["La", 0.7651, 0.8316, 0.4214], ["La", 0.9951, 0.0167, 0.5114], ["O", 0.124, 0.8032, 0.5015], ["O", 0.0339, 0.9598, 0.7083], ["O", 0.1704, 0.2653, 0.2096], ["O", 0.1271, 0.6002, 0.0259], ["O", 0.5347, 0.505, 0.9282], ["O", 0.7035, 0.4283, 0.1172], ["O", 0.7656, 0.9038, 0.998], ["O", 0.8233, 0.6989, 0.2306], ["La", 0.4571, 0.9896, 0.3677], ["La", 0.4347, 0.6958, 0.8582], ["O", 0.0502, 0.7243, 0.7216], ["La", 0.7601, 0.5106, 0.2855], ["La", 0.2881, 0.4715, 0.6725], ["La", 0.9911, 0.3788, 0.6579], ["O", 0.6689, 0.3795, 0.6939], ["La", 0.7868, 0.2887, 0.9911], ["O", 0.923, 0.1872, 0.6396], ["O", 0.6028, 0.9182, 0.5563], ["O", 0.3348, 0.0942, 0.0887], ["Ta", 0.9999, 0.2999, 0.3065], ["O", 0.9987, 0.1364, 0.3259], ["O", 0.1576, 0.1822, 0.96], ["Ta", 0.5565, 0.9136, 0.7151], ["O", 0.4707, 0.9391, 0.915], ["O", 0.0983, 0.4927, 0.8172], ["O", 0.1232, 0.5417, 0.5762], ["O", 0.597, 0.8423, 0.3358], ["O", 0.8529, 0.081, 0.9035], ["O", 0.4831, 0.5327, 0.7155], ["La", 0.038, 0.1296, 0.8174], ["O", 0.9538, 0.328, 0.8826], ["O", 0.2537, 0.9018, 0.0133], ["La", 0.4718, 0.3163, 0.4266], ["O", 0.1571, 0.2736, 0.7004], ["O", 0.6836, 0.6409, 0.4718], ["Ta", 0.5377, 0.3881, 0.8091], ["O", 0.2472, 0.0622, 0.7185], ["O", 0.6156, 0.26, 0.8887], ["Ta", 0.255, 0.1675, 0.5787], ["O", 0.1883, 0.0727, 0.4813]]}, "run_times": ["r²SCAN and HSE06 on the channel's crystal in our DFT code (8 atoms): 28 s on 16 vCPUs (AMD EPYC).", "melt, quench and vibrations of the glass with PET-MAD, 6 runs (95 atoms): 2,157 to 3,503 s each on 4 vCPUs (AMD EPYC).", "r²SCAN relaxation of the glass in our DFT code, 6 runs (95 atoms): 153 to 1,189 s each on 16 vCPUs (AMD EPYC, Intel Xeon).", "levels of the glass in our DFT code, once with HSE06 and twice with dielectric-dependent PBE0, 6 runs (95 atoms): 379 to 467 s each on 16 vCPUs (AMD EPYC, Intel Xeon).", "melt and quench of the insulator on the channel with PET-MAD, 10 runs (229 atoms): 446 to 1,951 s each on 16 vCPUs (AMD EPYC, Intel Xeon).", "r²SCAN relaxation of the stack in our DFT code, 10 runs (229 atoms): 305 to 992 s each on 16 vCPUs (AMD EPYC, Intel Xeon)."]}